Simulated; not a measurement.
{"series": "Guests making the same hops into vacancies of amorphous Ti₃₈B₂₅N₃₇, in which only the guest changes", "guest": "Pt", "host": "amorphous Ti₃₈B₂₅N₃₇", "what": "One Pt atom on a site of Ti, hopping into a vacancy of that site's element beside it. A real glass needn't diffuse by vacancies, which can close up, above all when it's warm.", "method": "Plane-wave PAW DFT in our DFT code, in neutral cells at the host's own lattice, with a Gaussian smearing of 0.1 eV and no vibrational terms. r²SCAN relaxed the atoms to about 0.025 eV/Å, and ran climbing-image elastic bands to 0.06, at the one k-point (¼, ¼, ¼) and without the program's default test that a top has only one unstable direction. Its energies are single points with a search for lower electronic states, on a shifted 2×2×2 mesh, with a smooth cutoff centred on 570 eV, and are extrapolated to no smearing. PBEsol and RPBE have the same structures, scaled to the host's volume in that functional, with no relaxation or search of their own, so a very low barrier can come out negative. They start from r²SCAN's state, or for a foreign guest from V to Ni afresh, with a moment on it.", "search": "The learned potential PET-MAD-S 1.6 tried 24 random vacancies, each with up to three of its nearest like atoms. 24 stayed open at both ends of a hop with a barrier, and each took its easiest such hop. r²SCAN ran 12 of them for the host's own atom, and these are among those that it confirmed. So they aren't a fair sample of all its sites, and probably favour that atom over a guest. A guest starts from that atom's band. The potential also relaxed three bowed paths for it, and r²SCAN ran the lowest that went another way, if that was about as low. Other neighbours' hops, and the vacancy's way back round the guest, weren't tried.", "definitions": "The substitution energy is that of exchanging a host atom for the guest, with both elements as reservoirs. It and the binding count from any lower state to which the host relaxed once its atom was put back (host_settled_by_eV). A vacancy's formation energy is against its own element too. The binding is positive where the guest makes the vacancy cheaper to form. The barrier is the path's top over its start. The activation over the host's own atom is the guest's barrier, less that atom's on the same hop and less the binding. An element's reference is its crystal, relaxed in each functional: face-centred cubic Pt; hexagonal close-packed Ti. A rate is (kT/h) exp(−barrier/kT), with that prefactor assumed, for a guest that is already at the start. It ignores the hop back, and so is no rate of diffusion. Neighbours lie within 0.45 Å of the sum of the two covalent radii. Charges and volumes are Bader's, and are null where the program warned of unstable basins at or beside the guest, and for Be, whose charges proved erratic. Moments are Hirshfeld's, and in a host that is otherwise no magnet a small one on the cell alone may be an artefact. atoms_near lists those within 3.6 Å of the guest, by their x, y and z from it in Å. band is at the one k-point, and gives each image's distance of the guest from its start in Å, and its energy in eV. Of the other bands, an unfinished one was usually stopped as too high, so its top is no saddle, and one to no well ends under 0.05 eV below its top. band's_warnings are the program's own codes. estimated_change_at_a_relaxed_volume_eV comes from the pressures and the bulk modulus, and isn't included in any value.", "lab_check": "This sort of host hasn't been checked. In metallic glasses, changes between guests in the main method's mean activation over the host's own atom missed those in measured activation energies of diffusion by 105% of their size.", "known_errors": "Sites differ, and one guest's barriers in one host scatter by a median 60% of their mean. A missed path leaves a barrier too high. Twice as many bowed paths from another seed moved 48 barriers by a mean of 0.000 eV (0.0% of their mean size). Going from the one k-point to the mesh moved 1309 barriers of voids and vacancies by a mean of 0.05 eV (5% of their mean size), and a 3×3×3 mesh then moved 16 voids' barriers by a mean of 0.02 eV (1% of their mean size). VASP's r²SCAN, on the same structures, differed from 23 barriers by a mean of 0.005 eV (0.5% of their mean size). The test of a top's order left 13 voids' barriers unchanged, 12 of them in metallic glasses. Three more, in trial cells of nitrides, gave no comparison, as the repeat found a lower start. No larger cell was tried.", "the_host": {"cells": "3 periodic cells with no surface, chosen from four or five for a low energy and no strong Bragg peak, though so small a cell can be partly ordered or demixed. Learned potentials quenched them from the melt (NEP89, under 1 GPa, at about 7 and 8 K/ps; PET-MAD-S 1.6 at about 300 K/ps), with springs to keep hot anions from pairing. The learned PET-MAD-S 1.6 annealed each briefly and kept whichever of 400 or more local disturbances, swaps of unlike atoms among them, lowered it, and r²SCAN relaxed it to about zero stress. Such a glass can still settle further, and a deposited film can be more porous, less pure or crystalline.", "atoms_in_a_cell": {"B": 30, "N": 45, "Ti": 45}, "in_r²SCAN_without_spin": {"density_g_cm3": 4.27, "one_cell's_rough_bulk_modulus_GPa": 180, "states_at_the_Fermi_level_per_eV_and_atom": 0.31, "mean_Bader_charges_e": {"B": 0.27, "N": -1.88, "Ti": 1.7}}}, "over_the_hops": {"on_Ti_sites": {"substitution_energy_eV": {"count": 4, "mean": {"r²SCAN": 2.91, "PBEsol": 3.11, "RPBE": 2.72}, "r²SCAN's_range": [1.89, 3.63], "r²SCAN's_standard_error": 0.43, "methods'_agreement_beyond_0.05_eV": {"on_each_member's_sign": {"agree": 4, "disagree": 0}, "on_each_pair's_order": {"agree": 5, "disagree": 0, "too_close_to_tell": 1}}}, "binding_to_the_vacancy_eV": {"count": 4, "mean": {"r²SCAN": -0.28, "PBEsol": -0.19, "RPBE": -0.22}, "r²SCAN's_range": [-0.85, 0.23], "r²SCAN's_standard_error": 0.23, "methods'_agreement_beyond_0.05_eV": {"on_each_member's_sign": {"agree": 4, "disagree": 0}, "on_each_pair's_order": {"agree": 5, "disagree": 0, "too_close_to_tell": 1}}}, "barrier_eV": {"count": 3, "mean": {"r²SCAN": 0.87, "PBEsol": 0.99, "RPBE": 0.84}, "r²SCAN's_range": [0.57, 1.4], "r²SCAN's_standard_error": 0.27, "methods'_agreement_beyond_0.05_eV": {"on_each_member's_sign": {"agree": 3, "disagree": 0}, "on_each_pair's_order": {"agree": 2, "disagree": 1}}}, "activation_over_the_host's_own_atom_eV": {"count": 3, "mean": {"r²SCAN": 0.25, "PBEsol": 0.16, "RPBE": 0.14}, "r²SCAN's_range": [-0.37, 0.67], "r²SCAN's_standard_error": 0.32, "methods'_agreement_beyond_0.05_eV": {"on_each_member's_sign": {"agree": 3, "disagree": 0}, "on_each_pair's_order": {"agree": 3, "disagree": 0}}}}}, "hops": [{"hop": 1, "cell": 1, "between_sites_of": "Ti", "no_barrier": "From both sites the guest relaxed to within 1 Å of one place, so it makes no hop between them.", "substitution_energy_eV": {"r²SCAN": 1.89, "PBEsol": 2.26, "RPBE": 1.84}, "binding_to_the_vacancy_eV": {"r²SCAN": 0.23, "PBEsol": 0.16, "RPBE": 0.17}, "barrier_of_the_host's_own_atom_eV": {"r²SCAN": 1.59, "PBEsol": 1.57, "RPBE": 1.5}, "vacancy's_formation_energy_with_no_guest_eV": {"PBEsol": 3.95, "RPBE": 3.15}, "in_r²SCAN": {"with_no_vacancy": {"distance_from_the_site_Å": 0.7, "neighbours": {"B": {"count": 2, "shortest_Å": 2.1, "mean_Å": 2.35}, "N": {"count": 1, "shortest_Å": 2.2, "mean_Å": 2.2}, "Ti": {"count": 7, "shortest_Å": 2.58, "mean_Å": 2.93}}, "charge_e": -0.8, "volume_Å³": 22.9, "moment_μB": 0.0}, "at_the_start": {"neighbours": {"B": {"count": 2, "shortest_Å": 2.09, "mean_Å": 2.33}, "N": {"count": 1, "shortest_Å": 2.25, "mean_Å": 2.25}, "Ti": {"count": 5, "shortest_Å": 2.56, "mean_Å": 2.8}}, "charge_e": -0.81, "volume_Å³": 24.0, "moment_μB": 0.0, "atoms_near": "B 1.76 1.00 0.49; N -1.96 -1.10 0.20; N -1.56 1.95 0.43; Ti 1.35 -0.83 2.01; B -0.11 -0.34 -2.55; Ti 1.88 -1.15 -1.41; Ti -1.03 -2.12 -1.19; N 1.60 2.39 0.22; Ti -2.89 0.49 0.67; Ti -0.14 3.12 -0.60; Ti -1.78 -2.52 1.57; N -0.43 -3.46 0.24; B 0.43 -1.83 -2.95; B 3.21 0.53 1.48; N -1.19 2.61 -2.14"}}}, {"hop": 2, "cell": 2, "between_sites_of": "Ti", "doubts": ["At the start, the guest lies over 1 Å from its place in the hop of the host's own atom.", "Some of these results are doubtful; see the notes after them."], "barrier_eV": {"r²SCAN": 1.4, "PBEsol": 1.49, "RPBE": 1.45}, "end_over_start_eV": {"r²SCAN": -0.33, "PBEsol": -0.18, "RPBE": -0.24}, "substitution_energy_eV": {"r²SCAN": 2.54, "PBEsol": 2.69, "RPBE": 2.3}, "binding_to_the_vacancy_eV": {"r²SCAN": -0.85, "RPBE": -0.66}, "activation_over_the_host's_own_atom_eV": {"r²SCAN": 0.67, "PBEsol": 0.47, "RPBE": 0.59}, "barrier_of_the_host's_own_atom_eV": {"r²SCAN": 1.58, "PBEsol": 1.79, "RPBE": 1.52}, "vacancy's_formation_energy_with_no_guest_eV": {"r²SCAN": 2.52, "PBEsol": 2.88, "RPBE": 2.03}, "log10_of_the_hop's_rate_per_s": {"100 °C": {"r²SCAN": -6.0, "PBEsol": -7.2, "RPBE": -6.7, "spread": 1.2}, "400 °C": {"r²SCAN": 2.7, "PBEsol": 2.0, "RPBE": 2.3, "spread": 0.7}}, "in_r²SCAN": {"with_no_vacancy": {"distance_from_the_site_Å": 0.9, "neighbours": {"B": {"count": 3, "shortest_Å": 2.27, "mean_Å": 2.35}, "N": {"count": 2, "shortest_Å": 2.02, "mean_Å": 2.06}, "Ti": {"count": 4, "shortest_Å": 2.64, "mean_Å": 2.99}}, "charge_e": -0.1, "volume_Å³": 20.7, "moment_μB": 0.0}, "at_the_start": {"neighbours": {"B": {"count": 3, "shortest_Å": 2.29, "mean_Å": 2.32}, "N": {"count": 2, "shortest_Å": 2.02, "mean_Å": 2.06}, "Ti": {"count": 4, "shortest_Å": 2.65, "mean_Å": 2.99}}, "charge_e": -0.07, "volume_Å³": 21.2, "moment_μB": 0.0, "atoms_near": "N -1.32 -1.42 -0.59; N 1.51 0.83 1.21; B -0.38 1.09 -1.97; B 1.27 1.89 0.27; B 1.19 1.53 -1.36; Ti 0.77 -1.30 -2.17; Ti 0.71 0.11 2.85; N 2.37 -1.62 -0.92; Ti 2.73 -0.84 1.10; N -1.54 1.93 -1.82; N -0.33 0.12 -3.09; B -1.05 -2.58 -1.48; N -2.09 1.12 2.09; Ti -2.27 -0.78 -2.29; B 0.26 3.33 0.41; B -1.16 2.19 2.33; N 1.61 -1.68 2.61; B 3.24 -0.58 -1.36; Ti -2.88 -0.54 2.04"}, "at_the_top": {"neighbours": {"B": {"count": 1, "shortest_Å": 2.24, "mean_Å": 2.24}, "N": {"count": 3, "shortest_Å": 2.03, "mean_Å": 2.19}, "Ti": {"count": 2, "shortest_Å": 2.81, "mean_Å": 2.85}}, "charge_e": 0.18, "volume_Å³": 20.9, "moment_μB": 0.0, "atoms_near": "N -0.10 1.11 -1.70; N -0.50 0.24 2.05; B 1.12 0.30 -1.91; N 0.20 -2.37 -0.45; B 2.52 0.86 0.26; Ti -0.85 -1.67 -2.10; B 0.33 1.42 2.41; Ti -1.50 -1.38 2.04; B 1.70 2.43 0.48; N 0.64 2.55 1.50; N 2.83 -0.19 1.17; B 2.70 0.77 -1.41; N 1.08 -0.74 -2.96; N -2.83 -1.78 0.63; N -2.46 -0.43 -2.34; Ti 0.91 2.74 -2.11"}, "moving_most_across_the_top": "the guest", "at_the_end": {"neighbours": {"B": {"count": 1, "shortest_Å": 2.16, "mean_Å": 2.16}, "N": {"count": 2, "shortest_Å": 2.02, "mean_Å": 2.05}, "Ti": {"count": 5, "shortest_Å": 2.57, "mean_Å": 2.84}}, "charge_e": -0.12, "volume_Å³": 21.3, "moment_μB": 0.0}, "jump_Å": 4.07, "neighbours_left_behind": 9, "other_atoms_that_moved_over_1_Å": [], "band": [[0.0, 0.0], [0.8, 0.8], [1.7, 1.33], [2.2, 1.12], [2.8, 1.16], [3.7, 0.08], [4.1, -0.42]], "other_bands'_tops_eV": ["1.33"], "moved_with_spin": false, "rise_in_the_cell's_pressure_from_start_to_top_GPa": -0.47, "estimated_change_at_a_relaxed_volume_eV": {"barrier": 0.04}}, "notes_on_the_results": {"doubts": ["At the end, the guest lies over 1 Å from its place in the hop of the host's own atom."]}}, {"hop": 3, "cell": 2, "between_sites_of": "Ti", "barrier_eV": {"r²SCAN": 0.64, "PBEsol": 0.66, "RPBE": 0.57}, "end_over_start_eV": {"r²SCAN": -0.5, "PBEsol": -0.59, "RPBE": -0.5}, "substitution_energy_eV": {"r²SCAN": 3.63, "PBEsol": 3.95, "RPBE": 3.44}, "binding_to_the_vacancy_eV": {"r²SCAN": -0.36, "PBEsol": -0.07, "RPBE": -0.22}, "activation_over_the_host's_own_atom_eV": {"r²SCAN": 0.44, "PBEsol": 0.23, "RPBE": 0.21}, "barrier_of_the_host's_own_atom_eV": {"r²SCAN": 0.57, "PBEsol": 0.5, "RPBE": 0.58}, "vacancy's_formation_energy_with_no_guest_eV": {"r²SCAN": 2.94, "PBEsol": 3.47, "RPBE": 2.65}, "log10_of_the_hop's_rate_per_s": {"100 °C": {"r²SCAN": 4.2, "PBEsol": 4.0, "RPBE": 5.2, "spread": 1.2}, "400 °C": {"r²SCAN": 8.3, "PBEsol": 8.2, "RPBE": 8.9, "spread": 0.7}}, "in_r²SCAN": {"with_no_vacancy": {"distance_from_the_site_Å": 0.3, "neighbours": {"B": {"count": 2, "shortest_Å": 2.13, "mean_Å": 2.17}, "N": {"count": 2, "shortest_Å": 2.09, "mean_Å": 2.2}, "Ti": {"count": 7, "shortest_Å": 2.56, "mean_Å": 2.94}}, "charge_e": -0.4, "volume_Å³": 18.1, "moment_μB": 0.0}, "at_the_start": {"neighbours": {"B": {"count": 2, "shortest_Å": 2.16, "mean_Å": 2.17}, "N": {"count": 4, "shortest_Å": 2.08, "mean_Å": 2.25}, "Ti": {"count": 6, "shortest_Å": 2.63, "mean_Å": 3.05}}, "charge_e": 0.16, "volume_Å³": 17.2, "moment_μB": 0.0, "atoms_near": "N -1.24 -1.49 0.74; B -1.62 -0.28 1.40; N 1.03 1.78 -0.70; B 0.16 2.13 0.47; N 0.68 -0.41 -2.21; N 1.52 -0.07 1.83; Ti -2.37 -0.75 -0.85; N -2.20 1.30 -1.33; B 2.61 -0.71 1.01; Ti -2.20 1.77 0.61; Ti 1.60 -1.98 -1.74; N 2.69 -1.52 -0.20; N -1.54 0.27 2.71; Ti -0.53 2.56 -1.77; Ti 2.55 1.62 1.02; Ti 1.98 1.15 -2.43; N 0.89 2.92 1.46; N 0.49 -3.31 -1.03"}, "at_the_top": {"neighbours": {"B": {"count": 4, "shortest_Å": 2.14, "mean_Å": 2.42}, "N": {"count": 2, "shortest_Å": 2.02, "mean_Å": 2.11}, "Ti": {"count": 4, "shortest_Å": 2.55, "mean_Å": 2.79}}, "charge_e": -0.03, "volume_Å³": 18.5, "moment_μB": 0.0, "cell's_moment_μB": 0.6, "atoms_near": "N -1.57 1.27 0.03; B -0.95 -1.82 0.59; N 0.56 -0.66 -2.03; B 0.54 -2.34 0.13; B 1.50 -1.53 -1.28; Ti -2.21 -0.13 1.26; B 1.97 -1.60 0.63; N 2.07 -0.43 1.58; Ti -1.17 -1.59 -1.77; Ti 0.35 -1.46 2.42; B -1.59 2.57 0.51; N 2.61 1.32 -1.03; Ti 1.55 0.84 -2.58; N -2.33 -2.09 0.35; N 1.41 2.70 1.04; N -1.24 -0.05 3.03; B 2.49 2.12 0.18; N -2.57 -0.03 -2.11; Ti -2.34 2.05 -1.64; Ti 3.54 -0.12 0.07; Ti 2.27 1.40 2.33"}, "moving_most_across_the_top": "the guest", "at_the_end": {"neighbours": {"B": {"count": 4, "shortest_Å": 2.08, "mean_Å": 2.21}, "N": {"count": 1, "shortest_Å": 2.12, "mean_Å": 2.12}, "Ti": {"count": 5, "shortest_Å": 2.65, "mean_Å": 2.9}}, "charge_e": -0.51, "volume_Å³": 19.1, "moment_μB": 0.0}, "jump_Å": 3.17, "neighbours_left_behind": 10, "other_atoms_that_moved_over_1_Å": ["N 1.3"], "band": [[0.0, 0.0], [0.6, 0.38], [1.3, 0.49], [1.8, 0.5], [2.3, 0.39], [2.9], [3.0, 0.18], [3.2, -0.45]], "other_bands'_tops_eV": ["0.89"], "moved_with_spin": false, "rise_in_the_cell's_pressure_from_start_to_top_GPa": 0.47, "estimated_change_at_a_relaxed_volume_eV": {"barrier": -0.01}}, "notes_on_the_results": {"doubts": ["At the end, a host atom lies over 1 Å from its place in the hop of the host's own atom."]}}, {"hop": 4, "cell": 3, "between_sites_of": "Ti", "barrier_eV": {"r²SCAN": 0.57, "PBEsol": 0.83, "RPBE": 0.51}, "end_over_start_eV": {"r²SCAN": -0.16, "PBEsol": 0.03, "RPBE": -0.24}, "substitution_energy_eV": {"r²SCAN": 3.6, "PBEsol": 3.55, "RPBE": 3.29}, "binding_to_the_vacancy_eV": {"r²SCAN": -0.12, "PBEsol": -0.08, "RPBE": -0.15}, "activation_over_the_host's_own_atom_eV": {"r²SCAN": -0.37, "PBEsol": -0.2, "RPBE": -0.38}, "barrier_of_the_host's_own_atom_eV": {"r²SCAN": 1.06, "PBEsol": 1.11, "RPBE": 1.04}, "vacancy's_formation_energy_with_no_guest_eV": {"PBEsol": 3.96, "RPBE": 3.14}, "log10_of_the_hop's_rate_per_s": {"100 °C": {"r²SCAN": 5.2, "PBEsol": 1.7, "RPBE": 6.0, "spread": 4.3}, "400 °C": {"r²SCAN": 8.9, "PBEsol": 6.9, "RPBE": 9.3, "spread": 2.4}}, "in_r²SCAN": {"with_no_vacancy": {"distance_from_the_site_Å": 0.4, "neighbours": {"B": {"count": 3, "shortest_Å": 2.15, "mean_Å": 2.36}, "N": {"count": 3, "shortest_Å": 2.07, "mean_Å": 2.15}, "Ti": {"count": 6, "shortest_Å": 2.64, "mean_Å": 2.91}}, "charge_e": -0.15, "volume_Å³": 17.7, "moment_μB": 0.0}, "at_the_start": {"neighbours": {"B": {"count": 2, "shortest_Å": 2.2, "mean_Å": 2.2}, "N": {"count": 3, "shortest_Å": 2.02, "mean_Å": 2.12}, "Ti": {"count": 5, "shortest_Å": 2.65, "mean_Å": 2.92}}, "charge_e": 0.06, "volume_Å³": 17.5, "moment_μB": 0.0, "atoms_near": "N -1.81 0.38 0.82; N 1.48 -1.22 -0.82; B 1.15 -0.10 1.86; B -1.53 -0.97 1.25; N 1.39 1.53 -0.87; N -1.27 0.15 -2.27; Ti 0.39 -2.61 0.32; B 0.31 2.49 -1.11; Ti 2.82 0.19 -0.53; Ti -1.76 2.25 0.59; N 2.47 0.54 1.55; Ti 0.80 -1.16 -2.70; Ti 1.74 2.44 0.88; N 0.56 -0.06 3.20; N -0.13 3.31 0.03; Ti -0.24 -1.99 2.96"}, "at_the_top": {"neighbours": {"B": {"count": 2, "shortest_Å": 2.29, "mean_Å": 2.33}, "N": {"count": 3, "shortest_Å": 1.99, "mean_Å": 2.2}, "Ti": {"count": 3, "shortest_Å": 2.57, "mean_Å": 2.91}}, "charge_e": -0.01, "volume_Å³": 20.4, "moment_μB": 0.0, "atoms_near": "N -1.02 1.03 -1.38; N -0.82 0.92 1.87; B -0.50 -0.44 2.19; B -0.86 -0.21 -2.19; N 2.22 -0.82 0.19; Ti 1.67 -0.76 -1.79; Ti 1.29 -2.20 1.33; N 2.32 2.00 0.02; B 1.17 2.85 -0.20; N -0.20 -3.19 0.33; Ti -0.99 2.75 1.52; B 0.83 -3.14 -0.74; N 0.12 -0.03 -3.37; N 0.72 -2.59 -2.07; N -3.50 0.47 0.34; Ti -2.92 0.93 -1.82; Ti -1.51 -2.67 1.83; N 0.93 3.07 -1.60; Ti -0.35 1.98 -2.98"}, "moving_most_across_the_top": "the guest", "at_the_end": {"neighbours": {"B": {"count": 3, "shortest_Å": 2.15, "mean_Å": 2.4}, "N": {"count": 2, "shortest_Å": 2.05, "mean_Å": 2.07}, "Ti": {"count": 5, "shortest_Å": 2.7, "mean_Å": 3.0}}, "charge_e": 0.02, "volume_Å³": 18.8, "moment_μB": 0.0}, "jump_Å": 2.52, "neighbours_left_behind": 7, "other_atoms_that_moved_over_1_Å": [], "band": [[0.0, 0.0], [0.0, 0.01], [0.6, 0.36], [0.9, 0.41], [1.3, 0.57], [1.6, 0.27], [1.8, 0.4], [2.1, 0.05], [2.5, -0.09]], "band's_warnings": ["neb_end_point"], "other_bands'_tops_eV": ["0.57"], "moved_with_spin": false, "rise_in_the_cell's_pressure_from_start_to_top_GPa": 0.57, "estimated_change_at_a_relaxed_volume_eV": {"barrier": -0.02}}}], "run_times": ["r²SCAN relaxations and elastic bands in our DFT code, for a hop into a vacancy, 4 runs (119 atoms): 24 to 37 s each on one H200.", "searches for lower electronic states, and single points in r²SCAN, PBEsol and RPBE, in our DFT code, 7 runs (119 to 120 atoms): 776 to 4,102 s each on 16 vCPUs (AMD EPYC, Intel Xeon).", "a search for paths on the learned potential PET-MAD-S 1.6, 4 runs (119 atoms): 499 to 688 s each on 4 vCPUs (Intel Xeon).", "r²SCAN relaxations and elastic bands in our DFT code, for a hop into a vacancy, 4 runs (119 atoms): 25 to 75 s each on one H100.", "searches for lower electronic states, and single points in r²SCAN, PBEsol and RPBE, in our DFT code, 8 runs (119 to 120 atoms): 31 to 121 s each on one H100.", "r²SCAN relaxations in our DFT code, of a guest on the host's site, 4 runs (120 atoms): 137 to 453 s each on 8 vCPUs (AMD EPYC, Intel Xeon).", "r²SCAN relaxation of an element's crystal in our DFT code, 2 runs (1 to 2 atoms): 10 to 26 s each on 8 vCPUs (AMD EPYC).", "PBEsol relaxation of an element's crystal in our DFT code, 2 runs (1 to 2 atoms): 7 to 22 s each on 8 vCPUs (AMD EPYC).", "RPBE relaxation of an element's crystal in our DFT code, 2 runs (1 to 2 atoms): 7 to 21 s each on 8 vCPUs (AMD EPYC)."]}